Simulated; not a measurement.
{"formula": "BaBi2O6", "space_group": "P-31m", "property": "point defect", "of": {"defect": "interstitial Ba"}, "method": {"name": "r²SCAN supercell at one k-point, searched from several starting structures in PBEsol, relaxed in VASP, given its energies by single points in our DFT code, corrected for its size, and set against HSE06's band edges", "program": "VASP 6.6.1 for the supercells' structures, with our DFT code for their energies, our DFT code for the band edges and the permittivity, and pydefect 0.10.1 for the correction", "known_error": "This sort of defect wasn't checked systematically, but donors' levels deeper than 0.1 eV were 0.4 eV from measured ones on average, and anion vacancies' 0.6 eV; formation energies were 0.5 eV off for Schottky and Frenkel pairs, nearly all in halides, and a like calculation of neutral oxygen vacancies was 0.8 eV off. All those tests but the oxygen vacancies' had VASP's energies for the supercells, and not our DFT code's. The cells weren't relaxed again in our DFT code, which would usually change the energies only slightly."}, "notes": ["Charges from +2 to 0 were calculated, in a supercell of 54 atoms whose images lie 9.7 Å apart. There, at one mean-value k-point, away from Γ, VASP relaxed seven defect structures with PBEsol, and then, with r²SCAN, the best at each charge that the defect held. A relaxation stops, often at its first step in the second functional, once it is predicted to gain under 4 meV more in the first or 8 meV in the second, and that gain is counted. One that runs out of steps may have up to 50 meV left. The size correction (after Kumagai and Oba) uses a static permittivity of 8.3 to 13.0 by axis.", "Only its likeliest places were calculated, so a lower one may have been missed. Only the nearest neighbours are listed, so longer bonds may be left out. In such a compound of Bi, HSE06's gap may be too wide as well as too narrow, and the levels' depths err with it. The edges' error also passes into the formation energies of charged states, and of those with a shallow or localised carrier.", "The remaining notes are on the crystal's structure and ground state.", "The gap in r²SCAN is typically 20 to 30% too narrow, by our tests."], "caution": "Some of these results are doubtful; see the notes after them.", "structure": {"cell": {"a": 5.606, "c": 5.779}, "sites": [["Ba", "1a", 0, 0, 0], ["Bi", "2d", "1/3", "2/3", 0.5], ["O", "6k", 0.3805, 0, 0.295]], "relaxed_in": "r²SCAN", "starting_structure": "a calculated one, made by putting other elements into a structure from the Materials Project or the Crystallography Open Database and relaxing it with the learned potential PET-OMat"}, "values": {"host_band_gap_eV": 2.82, "stable_charges": [2, 1], "further_charges_may_be_stable": true, "transition_levels": [{"charges": "+2/+1", "above_valence_band_eV": null, "below_conduction_band_eV": null}], "formation_energy_with_fermi_level_at_valence_band_top_eV": {"+2": -2.4, "+1": null}, "formation_energy_with_fermi_level_in_mid_gap_eV": 0.42, "growth_for_these_energies": {"chemical_potentials_from_elements_at_0_K_eV": {"Ba": -6.51}, "in_equilibrium_with": ["solid Ba₂Bi₂O₇ (structure by analogy)", "solid Bi₄O₇ from the Materials Project"]}}, "ground_state": {"method": "r²SCAN", "program": "our DFT code", "energy_above_hull_meV_per_atom": 0, "magnetic_order": "none"}, "notes_on_the_results": {"notes": ["Aligned by the mean electrostatic potential, HSE06's valence-band top lies 0.74 eV below r²SCAN's, and its conduction-band bottom 0.20 eV above r²SCAN's, whose gap is 1.87 eV with the supercell's settings. These values leave out spin–orbit coupling, which widens the ground state's gap by 0.03 eV. Unless it is said below, a deep level stays put while those edges move, so its depth changes by that edge's shift.", "The formation energies and levels are from single points in our DFT code with r²SCAN, at the same k-point, on the structures that VASP relaxed: the perfect cell's and the defect's at charges of +2, +1 and 0. The elements' energies are our DFT code's too, as the chemical potentials are. The structures, the spins, the orbitals that decide which states count, the trapped electron's binding and the band masses are VASP's. So are r²SCAN's own gap and band edges above.", "The level (+2/+1) isn't settled: at a charge of +1, the search for a trapped electron found only one that has at most a quarter of its orbital on any one atom, and whose depth this method can't give. Such a carrier can still be a small polaron that one atom shares with its neighbours. By r²SCAN or r²SCAN+rVV10, with the self-interaction taken out, most that we examined had over two thirds of their orbital on seven atoms. It isn't known whether the defect can turn negative.", "At a charge of +2, it has 6 O at 2.60 to 2.63 Å.", "By these energies the crystal can't form from O₂ at 1000 K and 1 bar (−1.10 eV for O), so the growth that needs the least of that gas is taken, whether or not it is the best. From its element at 0 K, whatever else that would form, it costs 6.51 eV less.", "These further numbers aren't settled. A state at a charge of +1 isn't counted, since a carrier might trap itself more deeply. If it is counted, then by r²SCAN's own states, at +2, +1 and 0, (+1/0) lies 0.30 eV inside the conduction band, and (+2/+1) lies 2.57 eV inside the conduction band. A level so far inside a band says little of the defect, since one of its two states is then far from the lowest at its charge. A carrier in a wide orbital is counted from its band edge there, and moves with it from r²SCAN to HSE06. The energy of an electron in a wide orbital depends on the cell. At its one k-point, the perfect crystal's lowest empty level lies 0.40 eV above the conduction-band bottom. At a charge of +1 the search for a trapped electron found one that is bound by 0.68 eV, but only 22% of it lies on its leading atom. The distortion that traps the electron costs 0.93 eV, so that its light would peak at 1.21 eV.", "Whether a charge more negative than +1 is stable isn't known, since that turns on an energy that this method can't give.", "These numbers aren't settled, and are only for information. With the Fermi level at the valence-band top, the formation energy came out at 0.22 eV or less at a charge of +1 and 2.98 eV or less at 0. A bound isn't a run's energy, but that of the next charge with a weakly bound carrier added.", "With the Fermi level less than 1.20 eV above the valence-band top its energy is below zero, so it would form until it had pushed the Fermi level back.", "The remaining notes are on the crystal's structure and ground state.", "Learned potentials relaxed some other structures of this formula and put them higher, and DFT didn't calculate them, so one may still be lower."]}, "run_times": {"this_property": ["Our DFT code, HSE06 single point with band energies (9 atoms, 4×4×4 k-mesh, bands at 2 k-points): 25 s on 16 vCPUs (AMD EPYC).", "Our DFT code, r²SCAN single point with band energies (9 atoms, 5×5×5 k-mesh, bands at 4 k-points): 10 s on 4 vCPUs (AMD EPYC).", "Our DFT code, r²SCAN DFPT Γ-point phonons, permittivity and Born charges with their ground state (9 atoms, 5×5×5 k-mesh, further k-points of its own for the field's response): 27 s on 16 vCPUs (AMD EPYC).", "pydefect, finite-size charge corrections, 10 runs: 2 to 3 s each on 4 vCPUs, summing to 23 s.", "Our DFT code, r²SCAN single point, 4 runs (1 k-point): from 14 s (55 atoms) to 27 s (55 atoms, spin-polarised, charged cell) on 4 vCPUs (Intel Xeon), summing to 82 s.", "Its runs, timed or not, include those on the perfect crystal, and any on an element, but not those behind its hull of competing phases."]}}